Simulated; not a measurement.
{"formula": "WMo3", "space_group": "Fm-3m", "property": "electron–phonon coupling and superconductivity", "method": {"name": "Harmonic phonons and their coupling to the electrons by linear response in PBEsol, with spin–orbit coupling, and then the isotropic Eliashberg equations, with an assumed μ* of 0.13, the conventional value (arXiv:cond-mat/9604124), which we take at the phonons' root mean square energy", "program": "dft", "known_error": "In our tests on 11 heavy superconductors it gave 0.4 to 3.4 times the measured transition temperatures, and typically 0.8 times."}, "notes": ["The mesh of phonons stands for a supercell 13 Å wide. The electrons' smearing of 0.4 eV, with which the phonons were calculated, can hide a weak charge-density wave. For the sums over the Fermi surface, the phonons and their coupling were interpolated onto a much denser mesh.", "A transition temperature of zero means that none was found down to 0.1 K.", "Our own script gets the gap at 0 K, which is Δ and not 2Δ, from the isotropic transition by Mitrović's fit, the coherence length from that gap, and the penetration depth from λ and the plasma energy, as means over directions for a crystal without defects.", "It's in PBEsol since the DFT code's linear response in r²SCAN doesn't take spin–orbit coupling."], "caution": "Some of these results are doubtful; see the notes after them.", "values": {"electron_phonon_coupling_lambda": 0.38, "lambda_by_the_element_that_moves": {"W": 0.1, "Mo": 0.28}, "three_lowest_branches_share_of_lambda_percent": 24, "most_strongly_coupled_share_of_the_zone_that_gives_half_of_lambda_percent": 41, "superconducting_temperature_K": 0.28, "superconducting_temperature_at_other_mu_star_K": {"0.10": 0.75, "0.16": 0}, "superconducting_temperature_anisotropic_K": 0.37, "superconducting_temperature_by_mcmillans_formula_K": 0.31, "superconducting_temperature_by_allen_and_dynes_formula_K": 0.32, "superconducting_gap_meV": 0.043, "london_penetration_depth_nm": 32, "coherence_length_nm": 2700, "sommerfeld_coefficient_with_phonon_enhancement_mJ_per_K2_per_mol_of_formula_units": 7.3, "states_of_both_spins_at_fermi_level_per_eV_per_atom": 0.56, "plasma_energy_eV": 7.3, "root_mean_square_fermi_speed_1e6_m_per_s": 0.75, "coupling_weighted_logarithmic_mean_phonon_energy_meV": 22, "coupling_weighted_root_mean_square_phonon_energy_meV": 24, "lambda_times_mean_square_phonon_energy_meV2": 210, "phonon_energy_below_which_half_of_lambda_lies_meV": 23, "highest_phonon_energy_meV": 33}, "structure": {"cell": {"a": 6.311}, "sites": [["W", "4a", 0, 0, 0], ["Mo", "4b", 0.5, 0.5, 0.5], ["Mo", "8c", 0.25, 0.25, 0.25]], "relaxed_in": "r²SCAN", "starting_structure": "a calculated one from the Open Quantum Materials Database"}, "ground_state": {"method": "r²SCAN", "program": "dft", "energy_above_hull_meV_per_atom": 1, "magnetic_order": "none"}, "notes_on_the_results": {"notes": ["The values aren't for the structure given, but for the one to which it relaxes again in PBEsol without spin–orbit coupling, where its volume is 1.8% smaller.", "The anisotropic transition temperature is from equations that let the gap vary over the Fermi surface, and follow the density of states away from the Fermi level. At a quarter of that temperature, the middle 90% of the states at the Fermi level have gaps of 0.030 to 0.068 meV, a spread of 73% of their mean. With a transition under 1 K, that spread is unsure, and isn't among the values.", "With an eighth of the points on the mesh for the Fermi surface, λ comes out 5% lower, and the transition 0.1 K lower. The full mesh's density of states is within 3% of the converged one. The phonons' own mesh wasn't refined. The phonons were calculated directly at none of the wavevectors that would double the primitive cell, so an instability there could be missed."]}, "run_times": {"this_property": ["PBEsol single point (4 atoms, 5×5×5 k-mesh): 4 s on 4 vCPUs (AMD EPYC).", "PBEsol relaxation, 2 runs (4 atoms, 5 steps): 6 s (9×9×9 k-mesh) and 10 s (15×15×15 k-mesh) on 4 vCPUs (AMD EPYC).", "PBEsol+SOC DFPT electron–phonon coupling with its ground state, Boltzmann resistivity and Eliashberg equations (4 atoms, 9×9×9 k-mesh, 3×3×3 q-mesh, 22×22×22 fine k- and q-mesh): 27 min on 60 vCPUs (Intel Xeon).", "Together these used 27 vCPU-hours."]}}